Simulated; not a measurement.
{"material": "amorphous In₁₁Te₈₉", "nominal_atomic_percent": {"In": 11.0, "Te": 89.0}, "how_its_cells_were_made": "A learned potential (a NEP) cooled 6 melts of about 100 atoms (starting temperature 1200 K) at 0.7 to 2.1 K/ps, under 0.3 GPa, and another, PET-MAD, annealed them. VASP, in r²SCAN+rVV10 without spin, then relaxed each glass's atoms and volume at 0 K. The melts were cooled under a load, which was chosen to bring six trial glasses near their measured densities. So fast a quench leaves more disorder than a real glass has, and the composition may really crystallise or unmix.", "cell": "Number 4 of 6. One cell's values scatter about the glass's.", "atoms_in_the_cell": {"In": 10, "Te": 87}, "structure": {"method": "A learned potential's quench, last relaxed in r²SCAN+rVV10 by our DFT code.", "cubic_cell_side_angstrom": 15.313, "positions_angstrom": {"In": [[9.35, 8.14, 10.83], [0.75, 14.39, 1.98], [9.27, 5.45, 7.49], [1.48, 9.67, 2.08], [8.4, 0.85, 12.44], [7.65, 13.87, 5.18], [2.0, 11.32, 14.28], [9.19, 4.89, 13.72], [14.3, 9.7, 12.5], [1.02, 2.57, 5.47]], "Te": [[2.58, 8.61, 14.88], [5.79, 6.83, 9.52], [13.45, 2.46, 9.11], [11.9, 12.19, 1.19], [9.88, 0.22, 4.66], [14.91, 1.29, 11.71], [4.99, 1.33, 7.77], [5.12, 1.79, 3.91], [9.25, 3.73, 9.78], [4.0, 5.46, 1.35], [11.09, 3.3, 15.11], [7.94, 3.75, 5.71], [3.36, 15.07, 0.8], [6.28, 6.43, 4.24], [5.06, 7.95, 2.25], [11.04, 9.97, 4.62], [2.36, 9.65, 9.88], [1.46, 11.2, 6.07], [7.61, 12.33, 13.47], [8.5, 7.29, 15.11], [5.3, 9.6, 6.24], [5.56, 9.67, 10.71], [8.14, 8.02, 8.18], [3.77, 7.8, 7.82], [10.91, 9.13, 7.26], [3.09, 2.39, 2.05], [12.33, 3.4, 6.72], [10.51, 5.43, 2.81], [11.14, 0.14, 7.1], [11.67, 10.67, 13.21], [11.21, 1.29, 12.66], [14.6, 7.64, 4.95], [1.8, 5.68, 3.05], [14.95, 13.41, 8.01], [8.92, 7.26, 4.21], [7.1, 3.44, 12.27], [0.92, 2.74, 8.47], [8.33, 14.53, 10.13], [4.32, 12.22, 0.29], [12.34, 6.71, 14.12], [13.7, 10.9, 4.76], [0.13, 9.7, 8.2], [0.89, 11.66, 11.74], [5.23, 12.26, 12.01], [2.88, 4.19, 11.7], [15.28, 11.86, 0.86], [5.57, 2.83, 14.64], [5.19, 11.94, 7.92], [8.5, 12.18, 7.6], [5.43, 14.43, 10.0], [1.88, 8.66, 4.85], [14.47, 7.75, 2.07], [3.67, 11.47, 2.84], [9.22, 12.86, 1.06], [14.17, 0.64, 0.61], [1.47, 15.09, 4.72], [7.32, 3.76, 1.25], [4.9, 13.78, 5.91], [14.29, 3.63, 13.23], [1.48, 4.31, 14.17], [3.62, 1.43, 11.86], [1.7, 0.5, 13.65], [0.83, 5.61, 8.08], [10.68, 5.64, 11.33], [6.7, 15.25, 2.63], [2.96, 4.61, 5.38], [6.73, 14.86, 14.25], [11.0, 10.42, 10.45], [0.11, 5.93, 10.74], [12.94, 13.38, 3.66], [13.63, 8.07, 10.27], [9.14, 1.72, 1.29], [11.07, 7.65, 1.07], [4.07, 3.7, 8.78], [11.2, 12.72, 7.52], [7.38, 8.72, 12.76], [11.94, 6.18, 7.07], [7.78, 1.7, 7.62], [15.18, 3.03, 1.54], [15.16, 7.74, 14.34], [7.76, 11.02, 4.51], [11.45, 14.41, 10.67], [11.76, 13.59, 13.34], [13.94, 3.16, 4.14], [1.34, 15.01, 9.5], [14.17, 15.17, 5.98], [7.89, 10.54, 1.76]]}}, "density": {"method": "The volume that VASP's r²SCAN+rVV10 gave after the learned potential's quench.", "known_error": "It was about 4% under the measured density in 32 chalcogenide glasses and films.", "g_per_cm3": 5.66}, "thermal_conductivity": {"method": "Calculated by the harmonic theory of Allen and Feldman, in r²SCAN+rVV10 without spin, by our plane-wave PAW DFT code. That relaxed the cell's atoms again at its volume, to 0.003 eV/Å, and found its force constants by perturbation theory, at 300 eV and Γ. They were interpolated to 4×4×4 wavevectors. The long-ranged forces of the Born charges are left out in this cell, where the filled and empty levels at that k-point, which may be a defect's, lie within 0.5 eV, and the levels there are smeared by 0.05 eV. A mode's diffusivity sums its couplings to the others by the heat flux, and we gave that sum's delta function a Gaussian's standard deviation of 0.26 meV, which is four spacings of the lower half of the modes. The modes have Bose–Einstein statistics, and the structure is frozen at every temperature. Anharmonicity, the long free paths of sound waves, any electrons' heat and a film's interfaces are left out.", "known_error": "It usually reads low, and it failed its check on changes. For about 35 chalcogenide glasses and films at room temperature, it gave a median of about 0.75 of the measured value, and 0.6 to 1.15 for eight in ten. Most bulk selenides read about 0.7, as did Ge₂Sb₂Te₅, the best-measured film, while one laboratory's films and two Te-rich glasses mostly read high. It followed the changes among bulk Ge–Ga–Se glasses, but among like tellurides it did worse than assuming none. Other temperatures are unchecked, and many such glasses soften or crystallise below 600 K.", "at_300_k_w_per_m_k": 0.129, "along_x_y_and_z_at_300_k_w_per_m_k": [0.118, 0.131, 0.14], "by_temperature_w_per_m_k": {"100 K": 0.123, "150 K": 0.127, "200 K": 0.128, "250 K": 0.129, "300 K": 0.129, "400 K": 0.13, "500 K": 0.13, "600 K": 0.13}}, "notes_on_the_results": {"remarks": ["1 of the 6 melts showed Bragg peaks at first, and ended amorphous only when cooled again, faster."]}, "run_times": ["r²SCAN+rVV10 relaxation, perturbation theory and Allen–Feldman sums in our DFT code (97 atoms): 3,132 s on 16 vCPUs (AMD EPYC)."]}